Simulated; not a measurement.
{"formula": "Zr3Ru", "space_group": "Immm", "property": "Bader charges", "method": {"name": "r²SCAN, with Bader's analysis of the density", "program": "our DFT code", "known_error": "In our tests on over 100 crystals, our DFT code's and VASP's mean charges of an element differed by 0.01 e in the median, and by about 0.3 e at most, in perchlorates, where our DFT code's match a calculation with all the electrons."}, "notes": ["Sites are numbered by element in the order of the structure's list, and are given only where an element's atoms differ by 0.05 e or more.", "A Bader charge is not an oxidation state: in a salt it's usually smaller, and in an alloy it also counts how the atoms share the space.", "Our own script averages the atoms' charges, and gives any maximum of the density on a bond between two like atoms of a non-metal or metalloid to those atoms.", "Electrons between the atoms, as in an electride, count as an atom's unless the density has a maximum there."], "structure": {"cell": {"a": 3.337, "b": 4.907, "c": 9.821}, "sites": [["Zr", "2a", 0, 0, 0], ["Zr", "4j", 0.5, 0, 0.2786], ["Ru", "2c", 0.5, 0.5, 0]], "relaxed_in": "r²SCAN", "starting_structure": "a calculated one from the Alexandria database"}, "values": {"mean_charges_e": {"Zr": 0.72, "Ru": -2.15}, "charges_of_unlike_sites_e": {"Zr1": 0.97, "Zr2": 0.59}, "mean_basin_volumes_Å3": {"Zr": 18.0, "Ru": 26.3}}, "ground_state": {"method": "r²SCAN", "program": "our DFT code", "energy_above_hull_meV_per_atom": 38, "magnetic_order": "none"}, "run_times": {"this_property": ["Our DFT code, r²SCAN single point with Bader charges (4 atoms, 2,560 k-points): 28 s on 4 vCPUs (AMD EPYC)."]}}